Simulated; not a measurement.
{"formula": "Ta4ZnC2As", "space_group": "P-6m2", "property": "relaxed structure and formation energy", "method": {"name": "r²SCAN", "program": "dft", "known_error": "On alloys and other crystals with few anions or none in our tests, it missed measured formation enthalpies by 0.05 eV per atom and volumes by 1.5% on average. Its competing phases and elements may have used any of our builds. Put on one zero, their energies agreed within 0.13 meV per atom in nine of ten, but about one magnetic run in fifty ended in another state."}, "notes": ["A learned potential took the relaxation's first steps, and DFT finished it. No distortion of lower symmetry was looked for, except any that an order of spins or orbitals brings, so the crystal may be unstable against one.", "The values with spin–orbit coupling rest on a further run, with no atom moved. All the others leave it out.", "The hull is built from a list of measured and predicted phases of these elements, in the same method. Most of those were relaxed by a learned potential and then loosely by DFT, which in a few left the potential's cell as it was.", "In our tests the cohesive energies of 22 transition metals missed by 0.4 eV per atom on average, and a compound carries its elements' errors in proportion.", "The states at the Fermi level are averaged over about 0.1 eV.", "A label such as Ta1 counts that element's sites, in the structure's order.", "Our list of phases has no other structure of this formula, so none was compared."], "values": {"formation_energy_eV_per_atom": -0.529, "energy_above_hull_meV_per_atom": 74, "cohesive_energy_eV_per_atom": 6.95, "band_gap_eV": 0.0, "states_at_fermi_level_per_eV_per_atom": 0.35, "unenhanced_sommerfeld_coefficient_mJ_per_K2_per_mol_of_atoms": 0.82, "density_g_per_cm3": 12.97, "volume_Å3_per_atom": 14.22, "magnetic_order": "none", "formation_energy_with_spin_orbit_eV_per_atom": -0.529, "band_gap_with_spin_orbit_eV": 0.0, "states_at_fermi_level_with_spin_orbit_per_eV_per_atom": 0.36, "dimensions_of_bonding": 3, "is_polar": false, "nearest_neighbours_Å": {"Ta–C": 2.18, "Ta–As": 2.63, "Ta–Zn": 2.83}, "neighbours": {"Ta1": "3 C at 2.22 Å, 3 As at 2.63 Å and 9 Ta (3 at 2.98 and 6 at 3.23 Å) [TaC₃As₃ octahedron, angles 76 to 95°]", "Ta2": "3 C at 2.18 Å, 3 Zn at 2.83 Å and 9 Ta (3 at 2.98 and 6 at 3.23 Å)", "Zn": "6 Ta at 2.83 Å and 6 Zn at 3.23 Å [anticuboctahedron]", "C": "6 Ta (3 at 2.18 and 3 at 2.22 Å)", "As": "6 Ta at 2.63 Å"}, "lowest_mixture_of_other_formulas": [{"formula": "Ta4C3", "space_group": "R-3m", "share_of_atoms": 0.525, "formation_energy_eV_per_atom": -0.715, "structure_is_from": "our own calculations"}, {"formula": "TaAs", "space_group": "I4_1md", "share_of_atoms": 0.25, "formation_energy_eV_per_atom": -0.636, "structure_is_from": "the Materials Project"}, {"formula": "Ta3Zn3C", "space_group": "Fd-3m", "share_of_atoms": 0.175, "formation_energy_eV_per_atom": -0.394, "structure_is_from": "Alexandria"}, {"formula": "Zn", "share_of_atoms": 0.05}], "energy_above_that_mixture_meV_per_atom": 74}, "structure": {"cell": {"a": 3.227, "c": 12.61}, "sites": [["Ta", "2g", 0, 0, 0.3532], ["Ta", "2h", "1/3", "2/3", 0.1686], ["Zn", "1a", 0, 0, 0], ["C", "2i", "2/3", "1/3", 0.2578], ["As", "1d", "1/3", "2/3", 0.5]], "relaxed_in": "r²SCAN", "before_relaxation": {"source": "a calculated one from the Open Quantum Materials Database", "space_group": "P-6m2", "cell": {"a": 3.226, "c": 12.809}, "sites": [["Ta", "2g", 0, 0, 0.3526], ["Ta", "2h", "1/3", "2/3", 0.1686], ["Zn", "1a", 0, 0, 0], ["C", "2i", "2/3", "1/3", 0.2575], ["As", "1d", "1/3", "2/3", 0.5]]}}, "notes_on_the_results": {"notes": ["Through its 3 C and 3 As, Ta1 shares a face with 1 Ta, edges with 9 Ta, and corners with 9 Ta (Ta–C/As–Ta 138 to 178°). Through its 3 C, Ta2 shares edges with 3 Ta, and corners with 9 Ta (Ta–C–Ta 96 to 178°). That count leaves out Zn.", "The formation energy is relative to bcc Ta, hcp Zn, graphite and black As (not its usual form).", "No lower state came from starting with parallel spins."]}, "run_times": {"relaxation_and_ground_state": ["The learned potential PET-MAD, first guess at the structure, which DFT may not use (8 atoms): 9 s on 4 vCPUs (AMD EPYC).", "r²SCAN single point, 5 runs (8 atoms): from 8 s (363 k-points, light settings) to 15 s (900 k-points) on 4 vCPUs (AMD EPYC), summing to 54 s.", "r²SCAN relaxation (8 atoms, 432 k-points, 6 steps): 18 s on 4 vCPUs (AMD EPYC).", "r²SCAN relaxation (8 atoms, 900 k-points, 4 steps): 11 s on 16 vCPUs (AMD EPYC).", "r²SCAN single point with band energies (8 atoms, 576 k-points, bands at 184 k-points): 27 s on 4 vCPUs (AMD EPYC).", "r²SCAN single point with density of states (8 atoms, 243 k-points, 1,944-point k-mesh for the density of states): 18 s on 4 vCPUs (AMD EPYC).", "r²SCAN+SOC single point with density of states (8 atoms, 243 k-points, 1,944-point k-mesh for the density of states): 17 s on 16 vCPUs (AMD EPYC).", "Together these used 16 vCPU-minutes."]}}